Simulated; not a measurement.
{"compound": "Cu3(C5BrF6N2)3", "formula": "C15Br3Cu3F18N6", "g_per_mol": 1036.5, "ligands_with_charges_guessed_from_their_bond_lengths": {"C5BrF6N2": "FC(F)(F)c1n[n-]c(C(F)(F)F)c1Br, bound by 2 N to 2 metal atoms"}, "crystal": "The start is a measured structure (at 296 K, Champika V. Hettiarachchi et al., 2013, doi:10.1021/ic402080y; COD 4336871). Some of its sites were disordered, and only one of each was kept. As it's used here, it's in P2_1/c and is made of molecules, with 8 C15Br3Cu3F18N6 in a primitive cell.", "method": "Plane-wave PAW DFT in VASP 6.6.1, at 520 eV, without spin–orbit coupling. rev-vdW-DF2 relaxed the crystal, with its cell and in its starting symmetry unless a mode at Γ proved clearly unstable, and the free molecule. r²SCAN-D4, r²SCAN+rVV10 and, in all but the dearest crystals, PBE0-D4 are single points on those structures. The compound is taken to stay this crystal and to evaporate whole: melting, other crystal forms, the loss of a ligand and decomposition weren't calculated, so a value doesn't show that it can be sublimed. Each molecule is in a cube that keeps it over 9 Å from its images, with a dipole correction. The crystal's k-mesh is 2×1×1 for its energies, in a primitive cell of 13.9×16.0×23.6 Å, and repeats over at least 10.5 Å for its relaxation. This crystal has no PBE0-D4, as it would probably have taken over 10 hours on the one machine of 32 CPUs that a run has. No other size of molecule was tried in the vapour. Its vibrations weren't calculated, so it has no vapour pressure, and the crystal's stability is untested.", "known_errors": ["In a check against measurements, rev-vdW-DF2 met our marks for enthalpies and temperatures, but missed our mark for changes between like compounds. They're mostly halides, carbonyls, cyclopentadienyls and β-diketonates, with no amide or alkoxide. Some vibrations, single points and gases' shapes were redone after its first scores.", "On 69 measured crystals the enthalpy's mean error was 13% in rev-vdW-DF2, 13% in r²SCAN-D4, 19% in r²SCAN+rVV10 and 11% in PBE0-D4, with biases of +8%, +3%, +17% and +3%. Part of that is the measurements', as two of one compound differ by 13% on average, in the 39 that have several. In rev-vdW-DF2 the change between 92 like pairs was off by 14 kJ/mol (81% of its mean size), with the right sign in 40 of the 53 changes of 10 kJ/mol or more.", "On 29, the kelvins at which a measured pressure is reached were off by 8%, 12%, 8% and 12%, in that order of methods, and the pressures by a mean 1.0, 1.6, 1.0 and 1.7 powers of ten. For the 16 metal-organics, hypothetical packings included, log10 of the calculated pressure over the measured one averaged +1.2, +1.9, +0.1 and +2.4, and 9 M(acac)3's entropies of sublimation were 12 to 20% too high, which r²SCAN+rVV10's high enthalpies offset.", "Hypothetical packings were off by 24% in 25 enthalpies and 15% in 6 temperatures, in rev-vdW-DF2. The worst temperature, ZrBr4's, was off by -44%.", "A second DFT program, our DFT code, repeated 44 early crystals' static energies on the same structures. It differed by a mean 1.5% in r²SCAN+rVV10, but was always lower in rev-vdW-DF2: by 4 to 7% for compounds with carbon, and by up to 18% for halides.", "In small crystals, 680 eV (six tested) or finer grids (five) moved the static energies by 0.6% at most. Another 3 Å on the least vacuum and the mesh's least repeat (eleven) moved them by up to 0.3%, or 2% in SbI3. A larger cell for the vibrations moved six crystals' entropies by up to 1.6%, and their lowest optical modes by up to 7%, but in 39 whose first cell had forces of over 0.04 eV/Å it moved the entropy by up to 6%, and in 17 of those a low mode by 10 to 58%. ", "For a random 30 early molecules of over 35 atoms, a longer search of the gas's shapes, from another seed, gained at most 0.6 kJ/mol (0.3% of the static energy). "], "spin": {"net_unpaired_electrons": "0", "about": "No other spin of the crystal's own molecule was calculated. The monomer's spin was chosen separately."}, "sublimation": [{"change": "Cu3(C5BrF6N2)3, crystal → Cu3(C5BrF6N2)3, gas", "static_energy_kJ_per_mol": {"rev-vdW-DF2": 179.9, "r²SCAN-D4": 185.4, "r²SCAN+rVV10": 218.5, "range": "38.6 kJ/mol, 20% of their mean size"}, "enthalpy_at_298_K_kJ_per_mol_guessed_as_2RT_less": {"rev-vdW-DF2": 174.9, "r²SCAN-D4": 180.4, "r²SCAN+rVV10": 213.6, "range": "38.7 kJ/mol, 20% of their mean size"}}, {"change": "1/3 Cu3(C5BrF6N2)3, crystal → CuBrC5F6N2 (the monomer), gas", "static_energy_kJ_per_mol": {"rev-vdW-DF2": 300.8, "r²SCAN-D4": 320.5, "r²SCAN+rVV10": 334.3, "range": "33.5 kJ/mol, 11% of their mean size"}, "enthalpy_at_298_K_kJ_per_mol_guessed_as_2RT_less": {"rev-vdW-DF2": 295.8, "r²SCAN-D4": 315.6, "r²SCAN+rVV10": 329.3, "range": "33.5 kJ/mol, 11% of their mean size"}}], "parts_of_the_first_static_energy_kJ_per_mol": {"parting_the_rigid_molecules_in_rev-vdW-DF2": 188.8, "their_relaxing_in_the_gas_in_rev-vdW-DF2": -8.9, "the_D4_term_of_r²SCAN-D4": 118.7}, "in_rev-vdW-DF2": {"mean_bonds_Å": {"measured": {"Cu–N": 1.871}, "relaxed_crystal": {"Cu–N": 1.858}, "gas": {"Cu–N": 1.855}}, "crystal": {"density_g_per_cm3": 2.707, "short_contacts_between_molecules_Å": {"F···C": 2.9, "Br···F": 3.05, "F···F": 2.74, "Br···Cu": 3.34}, "space_group": "P2_1/c", "hall_symbol": "-P 2ybc", "cell_Å_and_degrees": [13.876, 23.612, 18.485, 90.0, 122.863, 90.0], "fractional_sites": "Br 0.6452 0.7454 0.7712; Br 0.6369 0.2248 0.7579; Br 0.3506 0.9789 0.7684; Br 0.6632 0.5102 0.0350; Br 0.3532 0.7537 0.0242; Br 0.6351 0.9911 0.0002; Cu 0.7249 0.9850 0.7367; Cu 0.9293 0.9186 0.7476; Cu 0.9327 0.0549 0.7458; Cu 0.9235 0.6824 0.9847; Cu 0.7149 0.7492 0.9784; Cu 0.9195 0.8163 0.9847; F 0.5741 0.9380 0.7912; F 0.4696 0.8995 0.6631; F 0.5134 0.8502 0.7778; F 0.4658 0.1225 0.7064; F 0.4975 0.0366 0.6778; F 0.5691 0.0625 0.8115; F 0.8578 0.7709 0.6767; F 0.9948 0.7970 0.8070; F 0.8769 0.7287 0.7898; F 0.9424 0.2141 0.8269; F 0.8094 0.2384 0.6946; F 0.9362 0.1737 0.7173; F 0.0571 0.8466 0.7006; F 0.2294 0.8611 0.7265; F 0.2061 0.8531 0.8344; F 0.1413 0.1232 0.8041; F 0.1662 0.1136 0.6966; F 0.3075 0.0957 0.8284; F 0.8619 0.5282 0.9333; F 0.9989 0.5716 0.0489; F 0.9058 0.5008 0.0612; F 0.0624 0.6156 0.9321; F 0.2343 0.6358 0.9606; F 0.2103 0.6169 0.0659; F 0.5765 0.6584 0.0760; F 0.4719 0.6077 0.9591; F 0.5082 0.6971 0.9494; F 0.1363 0.8841 0.0675; F 0.1036 0.8881 0.9374; F 0.2779 0.8718 0.0479; F 0.4688 0.8203 0.9127; F 0.4927 0.8885 0.0017; F 0.5794 0.8064 0.0522; F 0.9448 0.9742 0.0613; F 0.8029 0.0009 0.9333; F 0.9176 0.9325 0.9453; N 0.7293 0.9065 0.7464; N 0.7238 0.0637 0.7356; N 0.8164 0.8779 0.7497; N 0.8100 0.0930 0.7382; N 0.0472 0.9573 0.7500; N 0.0552 0.0147 0.7562; N 0.8126 0.6434 0.9917; N 0.0408 0.7214 0.9862; N 0.7223 0.6704 0.9858; N 0.0426 0.7787 0.9933; N 0.7168 0.8278 0.9819; N 0.8006 0.8559 0.9799; C 0.7064 0.8140 0.7626; C 0.6930 0.1562 0.7442; C 0.2108 0.9819 0.7606; C 0.6621 0.8686 0.7542; C 0.6519 0.1013 0.7385; C 0.8041 0.8220 0.7597; C 0.7916 0.1489 0.7424; C 0.1402 0.9370 0.7523; C 0.1542 0.0301 0.7633; C 0.5547 0.8884 0.7464; C 0.5470 0.0810 0.7342; C 0.8832 0.7796 0.7589; C 0.8692 0.1935 0.7448; C 0.1589 0.8747 0.7532; C 0.1919 0.0904 0.7729; C 0.7119 0.5785 0.0131; C 0.2070 0.7523 0.0061; C 0.6899 0.9210 0.9902; C 0.8078 0.5879 0.0084; C 0.1391 0.7048 0.9931; C 0.6600 0.6318 0.9979; C 0.1425 0.7980 0.0056; C 0.6490 0.8664 0.9880; C 0.7850 0.9122 0.9841; C 0.8931 0.5470 0.0131; C 0.1620 0.6436 0.9882; C 0.5547 0.6486 0.9954; C 0.1661 0.8601 0.0146; C 0.5474 0.8462 0.9886; C 0.8619 0.9548 0.9810"}, "gas": {"Cu3(C5BrF6N2)3": {"search": "The learned potential OrbMol-v2 relaxed 16 shaken starts, with any groups turned, and no other isomer tried. DFT relaxed the shape that it has in the crystal's start, and the potential's lowest. The second ended lower, by 1.4 kJ/mol.", "ligand_atoms_at_bonding_distance": "Cu has 2 N (×3)", "dipole_D": 0.08, "structure_Å": "Br -2.076 5.303 -3.152; Br 5.222 -3.164 -2.183; Br -3.091 -2.136 5.336; Cu 0.525 0.252 -1.762; Cu -1.406 0.935 0.660; Cu 0.845 -1.209 1.106; F 0.633 3.789 -4.429; F 0.790 1.605 -4.236; F -1.003 2.508 -5.130; F 3.055 -2.537 -4.480; F 1.373 -1.152 -4.214; F 3.435 -0.390 -4.233; F -2.483 3.484 1.283; F -2.396 5.339 0.111; F -4.010 3.897 -0.246; F 3.435 -1.951 2.105; F 5.276 -2.378 0.987; F 3.741 -3.930 1.199; F -4.911 -0.476 3.113; F -3.856 1.231 3.995; F -3.972 1.022 1.810; F -0.704 -4.133 4.086; F 0.486 -2.633 5.153; F 1.033 -3.212 3.104; N -0.563 1.755 -1.867; N 1.787 -1.087 -1.505; N -1.261 2.119 -0.756; N 2.125 -1.403 -0.222; N -1.579 -0.268 2.057; N -0.566 -1.143 2.308; C -1.516 3.748 -2.280; C 3.698 -2.269 -1.573; C -2.162 -1.483 3.852; C -0.706 2.732 -2.794; C 2.722 -1.615 -2.332; C -1.834 3.325 -0.987; C 3.283 -2.105 -0.248; C -2.553 -0.468 2.976; C -0.907 -1.888 3.387; C -0.072 2.659 -4.144; C 2.648 -1.426 -3.813; C -2.679 4.011 0.037; C 3.934 -2.592 1.007; C -3.820 0.326 2.976; C -0.024 -2.963 3.932"}, "CuBrC5F6N2 (the monomer)": {"search": "The learned potential OrbMol-v2 relaxed 16 shaken starts, with its groups turned and its ligands swung about the metal. DFT relaxed the shape that it has in the crystal's start, and the potential's lowest. The first ended lower, by 0.3 kJ/mol. The potential then pulled loose donor atoms onto the metal, and searched again if that helped. DFT relaxed the result, which lowered it by 0.4 kJ/mol.", "net_unpaired_electrons": 0, "ligand_atoms_at_bonding_distance": "Cu has 1 N", "dipole_D": 6.68, "structure_Å": "Br 0.790 2.042 1.271; Cu -0.429 -3.106 -1.066; F -0.626 2.898 -1.820; F -2.390 1.706 -2.365; F -2.251 2.626 -0.373; F 0.974 -1.239 2.519; F 1.318 -2.756 0.962; F 2.596 -0.968 1.075; N -1.124 -0.450 -1.348; N -0.369 -1.327 -0.664; C 0.079 0.668 0.215; C -0.863 0.760 -0.827; C 0.375 -0.690 0.291; C -1.535 1.985 -1.352; C 1.308 -1.395 1.207"}}}, "run_times": ["r²SCAN single point on a molecule, to choose its spin, in VASP, 3 runs (15 to 45 atoms): 53 to 109 s each on 16 vCPUs (AMD EPYC).", "rev-vdW-DF2 relaxation of a crystal and its cell in VASP, 5 runs (360 atoms): 7,557 to 12,532 s each on 32 vCPUs (AMD EPYC, Intel Xeon).", "single points on a crystal, up to r²SCAN+rVV10, in VASP (360 atoms): 13,104 s on 32 vCPUs (Intel Xeon).", "rev-vdW-DF2 single point on a molecule in its crystal's shape, in VASP, 2 runs (45 atoms): 418 to 428 s each on 16 vCPUs (AMD EPYC, Intel Xeon).", "a search of a molecule's shapes, with the learned potential OrbMol-v2, 3 runs (15 to 45 atoms): 23 to 66 s each on 8 vCPUs (AMD EPYC, Intel Xeon).", "rev-vdW-DF2 relaxation of a molecule in VASP, 5 runs (15 to 45 atoms): 411 to 4,015 s each on 16 vCPUs (AMD EPYC, Intel Xeon).", "single points on a molecule, up to r²SCAN+rVV10, in VASP, 2 runs (15 to 45 atoms): 292 to 1,544 s each on 16 vCPUs (Intel Xeon).", "single points on a molecule, up to PBE0, in VASP, 2 runs (15 to 45 atoms): 149 to 2,086 s each on 16 vCPUs (AMD EPYC)."]}